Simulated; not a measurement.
{"material": "amorphous Al₅₂Lu₂₁Hf₁₈Si₉ oxide", "nominal_atomic_percent": {"Al": 19.73, "Hf": 6.83, "Lu": 7.97, "O": 62.05, "Si": 3.42}, "how_its_cells_were_made": "The learned potential PET-MAD-S 1.6 cooled 6 melts of about 101 atoms (starting temperature 3300 to 4300 K) at 73 to 95 K/ps, with its pressure corrected to DFT's, to 45% of their starting temperature, and then to 300 K in a few ps. VASP, in r²SCAN+rVV10 without spin, then relaxed each glass's atoms and volume at 0 K. Springs kept the hot anions from pairing. So fast a quench leaves more disorder than a real glass has, and the composition may really crystallise or unmix.", "cell": "Number 6 of 6. One cell's values scatter about the glass's.", "atoms_in_the_cell": {"Al": 20, "Hf": 6, "Lu": 8, "O": 62, "Si": 4}, "structure": {"method": "A learned potential's quench, last relaxed in r²SCAN+rVV10 by our DFT code.", "cubic_cell_side_angstrom": 10.557, "positions_angstrom": {"Al": [[0.01, 4.13, 5.16], [4.53, 0.24, 7.52], [8.14, 9.4, 0.27], [5.13, 2.4, 1.03], [1.6, 6.79, 4.76], [7.91, 5.87, 4.33], [6.03, 3.96, 5.65], [7.23, 0.35, 2.89], [7.17, 3.04, 3.32], [1.73, 5.48, 2.45], [6.72, 1.19, 8.97], [3.69, 8.01, 6.36], [2.34, 2.76, 0.79], [10.18, 6.73, 0.29], [3.6, 10.03, 10.18], [3.85, 8.0, 3.18], [5.12, 0.99, 4.87], [9.27, 5.23, 2.3], [4.05, 0.42, 2.43], [8.85, 9.33, 8.0]], "Hf": [[8.21, 3.54, 10.4], [1.39, 9.38, 7.65], [2.97, 6.84, 9.84], [1.96, 10.25, 4.73], [0.55, 1.16, 9.82], [6.06, 8.14, 8.94]], "Lu": [[10.1, 1.78, 2.33], [0.81, 4.61, 8.36], [2.48, 3.1, 3.97], [6.65, 8.82, 5.55], [9.49, 8.63, 2.9], [6.7, 6.25, 0.84], [9.52, 0.91, 5.44], [5.05, 3.86, 8.92]], "O": [[0.89, 6.3, 9.72], [10.29, 10.11, 8.79], [3.24, 9.96, 6.7], [1.9, 3.87, 6.39], [1.94, 8.41, 5.55], [3.07, 8.5, 0.25], [3.86, 3.05, 10.47], [8.3, 1.62, 3.76], [8.12, 6.98, 5.68], [6.39, 1.92, 2.21], [6.79, 4.78, 9.71], [3.06, 5.09, 8.37], [5.2, 1.76, 8.13], [6.64, 4.7, 4.17], [8.09, 6.6, 2.72], [8.34, 10.06, 6.5], [9.51, 1.97, 0.16], [0.82, 0.26, 6.31], [8.88, 5.51, 0.46], [10.19, 8.17, 7.18], [5.0, 6.61, 9.75], [9.62, 3.02, 6.35], [0.16, 10.39, 3.68], [7.26, 4.22, 6.84], [1.24, 5.09, 4.21], [8.44, 10.46, 1.64], [4.59, 4.22, 6.57], [6.0, 2.46, 4.8], [4.96, 6.86, 2.28], [5.32, 7.84, 7.12], [4.91, 9.84, 8.96], [10.39, 7.43, 4.62], [9.26, 4.78, 4.1], [5.5, 0.03, 3.44], [3.36, 1.22, 4.73], [7.91, 7.89, 8.39], [7.8, 9.42, 3.84], [2.27, 0.08, 9.15], [9.55, 8.33, 0.61], [10.4, 5.62, 6.47], [8.43, 3.63, 2.0], [5.5, 4.41, 1.52], [1.35, 2.96, 9.62], [2.68, 7.86, 8.07], [8.02, 2.12, 8.24], [3.06, 9.64, 2.99], [3.63, 4.76, 3.4], [6.76, 8.31, 0.39], [9.29, 4.19, 8.69], [4.52, 0.45, 0.75], [3.01, 5.59, 1.07], [0.41, 2.51, 4.26], [6.47, 2.33, 10.3], [7.62, 10.24, 9.31], [2.34, 7.09, 3.19], [5.68, 0.06, 6.21], [3.57, 2.16, 2.26], [0.18, 6.22, 1.93], [2.98, 6.28, 5.94], [1.36, 1.16, 1.05], [4.6, 8.19, 4.75], [1.37, 3.7, 1.97]], "Si": [[9.73, 7.07, 6.08], [3.13, 4.88, 6.74], [8.51, 3.44, 7.46], [4.32, 5.35, 2.1]]}}, "density": {"method": "The volume that VASP's r²SCAN+rVV10 gave after the learned potential's quench.", "known_error": "It was 4% from the measured density (root mean square) in 45 oxide glasses and dense films.", "g_per_cm3": 5.81}, "thermal_conductivity": {"method": "Calculated by the harmonic theory of Allen and Feldman, in r²SCAN+rVV10 without spin, by our plane-wave PAW DFT code. That relaxed the cell's atoms again at its volume, to 0.003 eV/Å, and found its force constants by perturbation theory, at 500 eV and Γ. They were interpolated to 4×4×4 wavevectors, with the long-ranged forces of the Born charges. A mode's diffusivity sums its couplings to the others by the heat flux, and we gave that sum's delta function a Gaussian's standard deviation of 1.4 meV, which is four spacings of the lower half of the modes. The modes have Bose–Einstein statistics, and the structure is frozen at every temperature. Anharmonicity, the long free paths of sound waves, any electrons' heat and a film's interfaces are left out.", "known_error": "It usually reads low, and it failed its check on films. For about 55 bulk oxide glasses at room temperature, it gave a median 0.8 of the measured value, and 0.65 to 1.1 for eight in ten. About a quarter of those were measured as diffusivities, which we multiplied by our own heat capacities. For 19 oxide and nitride films the median was 0.8 too, but that range was 0.5 to 1.6, and it predicted the changes between one laboratory's films no better than assuming none. In–Zn and In–Ga–Zn oxides read 0.45 to 0.75, and no oxide of Hf or Zr could be checked. Other temperatures are nearly unchecked, and the cold values can be much lower still, as Si₃N₄'s was at 100 K.", "at_300_k_w_per_m_k": 0.861, "along_x_y_and_z_at_300_k_w_per_m_k": [0.881, 0.834, 0.868], "by_temperature_w_per_m_k": {"100 K": 0.359, "150 K": 0.535, "200 K": 0.676, "250 K": 0.782, "300 K": 0.861, "400 K": 0.963, "500 K": 1.02, "600 K": 1.06}}, "dielectric_response": {"method": "Perturbation theory in r²SCAN+rVV10 by our DFT code, on a shifted 2×2×2 mesh, with the ions' part from the harmonic modes at Γ. One soft mode can dominate that part in a cell.", "known_error": "These weren't themselves checked against measurements. In 356 oxide cells both constants were a median 2% above those of a method in VASP, whose static constant erred by about 25% against measured oxides. That one was 1.6 to 1.8 times too high for five of nine films with much La or Zr, and only 0.4 to 0.6 of the four highest measured constants, those of Nb₂O₅, SrTa₂O₆, LaLuO₃ and a bismuth borate.", "electronic_dielectric_constant": 3.28, "static_dielectric_constant": 12.1, "mean_born_charges_e": {"Al": 2.85, "Hf": 4.55, "Lu": 3.63, "O": -2.03, "Si": 3.18}}, "run_times": ["r²SCAN+rVV10 relaxation, perturbation theory with a field and Allen–Feldman sums in our DFT code (100 atoms): 587 s on 16 vCPUs (AMD EPYC)."]}